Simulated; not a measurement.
{"material": "amorphous Si₇₂Zr₂₁Al₇ oxynitride with 72% N", "nominal_atomic_percent": {"Al": 2.86, "N": 42.55, "O": 16.55, "Si": 29.45, "Zr": 8.59}, "how_its_cells_were_made": "The learned potential PET-MAD-S 1.6 cooled 6 melts of about 99 atoms (starting temperature 3600 to 4000 K) at 79 to 88 K/ps, with its pressure corrected to DFT's, to 45% of their starting temperature, and then to 300 K in a few ps. VASP, in r²SCAN+rVV10 without spin, then relaxed each glass's atoms and volume at 0 K. Springs kept the hot anions from pairing. So fast a quench leaves more disorder than a real glass has, and the composition may really crystallise or unmix.", "cell": "Number 2 of 6. One cell's values scatter about the glass's.", "atoms_in_the_cell": {"Al": 3, "N": 41, "O": 17, "Si": 29, "Zr": 8}, "structure": {"method": "A learned potential's quench, last relaxed in r²SCAN+rVV10 by our DFT code.", "cubic_cell_side_angstrom": 10.554, "positions_angstrom": {"Al": [[1.67, 6.28, 9.53], [3.98, 3.48, 4.74], [8.03, 8.19, 2.43]], "N": [[9.64, 7.38, 2.02], [8.95, 3.12, 0.02], [2.11, 0.13, 9.47], [2.26, 8.01, 8.98], [4.05, 4.97, 2.26], [10.23, 3.57, 4.18], [6.99, 0.9, 6.97], [5.05, 2.52, 6.02], [1.51, 3.33, 8.94], [0.07, 6.35, 4.5], [8.58, 8.48, 4.31], [3.45, 7.91, 6.83], [8.22, 6.16, 10.36], [9.27, 4.92, 2.05], [4.82, 8.79, 9.84], [4.7, 2.56, 3.08], [3.34, 10.12, 4.75], [2.37, 4.69, 4.66], [8.57, 2.28, 2.32], [2.82, 7.5, 4.15], [5.58, 4.83, 4.23], [2.31, 2.18, 4.48], [4.99, 1.13, 8.84], [4.27, 3.72, 8.39], [10.16, 9.07, 9.23], [8.24, 5.63, 4.69], [8.74, 9.58, 1.32], [9.53, 4.49, 8.12], [7.69, 10.32, 9.1], [2.9, 5.31, 10.37], [6.32, 7.3, 1.57], [6.61, 4.37, 1.41], [6.56, 5.17, 6.95], [2.93, 1.41, 7.08], [1.39, 5.88, 7.72], [1.21, 8.95, 0.9], [8.96, 7.35, 6.94], [7.57, 3.03, 5.01], [3.44, 2.55, 0.28], [4.82, 9.82, 1.74], [3.67, 7.49, 1.56]], "O": [[0.25, 6.15, 10.42], [1.65, 5.93, 2.34], [0.73, 8.43, 6.73], [7.1, 3.46, 8.79], [0.67, 2.37, 1.57], [5.24, 8.2, 4.66], [0.52, 9.48, 3.18], [9.32, 10.02, 6.93], [6.44, 0.63, 4.42], [9.34, 1.85, 8.13], [5.29, 9.38, 7.49], [9.23, 1.02, 4.55], [2.81, 0.64, 2.11], [0.8, 3.3, 6.54], [5.91, 5.67, 9.52], [0.94, 0.39, 6.04], [9.94, 0.75, 10.52]], "Si": [[9.07, 7.06, 5.16], [9.58, 6.17, 0.89], [4.35, 2.16, 7.58], [1.22, 3.44, 4.96], [5.81, 4.45, 8.34], [6.69, 5.88, 0.46], [6.11, 0.03, 8.25], [3.0, 5.9, 1.38], [8.4, 0.56, 7.73], [6.96, 4.67, 5.32], [8.72, 3.23, 8.93], [1.73, 6.16, 4.01], [9.78, 1.99, 1.02], [9.64, 5.13, 3.72], [1.3, 9.22, 9.8], [5.39, 4.03, 2.61], [8.9, 2.49, 4.01], [3.74, 8.5, 5.25], [9.88, 8.6, 7.61], [5.0, 8.35, 0.89], [6.52, 1.77, 5.59], [1.9, 7.43, 7.35], [2.44, 0.84, 5.55], [4.1, 8.55, 8.35], [10.32, 8.88, 1.77], [8.21, 3.73, 1.44], [8.94, 10.0, 10.25], [0.67, 4.36, 7.81], [3.04, 3.74, 9.68]], "Zr": [[1.2, 1.41, 8.12], [8.13, 5.98, 8.21], [10.01, 9.9, 4.85], [4.81, 0.52, 3.39], [4.93, 6.71, 3.36], [2.57, 9.12, 2.48], [3.86, 0.56, 10.53], [2.55, 2.62, 2.14]]}}, "density": {"method": "The volume that VASP's r²SCAN+rVV10 gave after the learned potential's quench.", "known_error": "It was 4% from the measured density (root mean square) in 45 oxide glasses and dense films.", "g_per_cm3": 3.49}, "thermal_conductivity": {"method": "Calculated by the harmonic theory of Allen and Feldman, in r²SCAN+rVV10 without spin, by our plane-wave PAW DFT code. That relaxed the cell's atoms again at its volume, to 0.003 eV/Å, and found its force constants by perturbation theory, at 500 eV and Γ. They were interpolated to 4×4×4 wavevectors, with the long-ranged forces of the Born charges. A mode's diffusivity sums its couplings to the others by the heat flux, and we gave that sum's delta function a Gaussian's standard deviation of 1.6 meV, which is four spacings of the lower half of the modes. The modes have Bose–Einstein statistics, and the structure is frozen at every temperature. Anharmonicity, the long free paths of sound waves, any electrons' heat and a film's interfaces are left out.", "known_error": "It usually reads low, and it failed its check on films. For about 55 bulk oxide glasses at room temperature, it gave a median 0.8 of the measured value, and 0.65 to 1.1 for eight in ten. About a quarter of those were measured as diffusivities, which we multiplied by our own heat capacities. For 19 oxide and nitride films the median was 0.8 too, but that range was 0.5 to 1.6, and it predicted the changes between one laboratory's films no better than assuming none. In–Zn and In–Ga–Zn oxides read 0.45 to 0.75, and no oxide of Hf or Zr could be checked. Other temperatures are nearly unchecked, and the cold values can be much lower still, as Si₃N₄'s was at 100 K.", "cautions": ["Some of these results are doubtful; see the notes after them."], "at_300_k_w_per_m_k": 1.01, "along_x_y_and_z_at_300_k_w_per_m_k": [0.966, 0.987, 1.09], "by_temperature_w_per_m_k": {"100 K": 0.411, "150 K": 0.628, "200 K": 0.794, "250 K": 0.919, "300 K": 1.01, "400 K": 1.14, "500 K": 1.22, "600 K": 1.27}, "notes_on_the_results": {"cautions": ["In this cell, halving or doubling the Gaussian changes the value at 100 K by 11%."]}}, "dielectric_response": {"method": "Perturbation theory in r²SCAN+rVV10 by our DFT code, on a shifted 2×2×2 mesh, with the ions' part from the harmonic modes at Γ. One soft mode can dominate that part in a cell.", "known_error": "These weren't themselves checked against measurements. In 356 oxide cells both constants were a median 2% above those of a method in VASP, whose static constant erred by about 25% against measured oxides. That one was 1.6 to 1.8 times too high for five of nine films with much La or Zr, and only 0.4 to 0.6 of the four highest measured constants, those of Nb₂O₅, SrTa₂O₆, LaLuO₃ and a bismuth borate.", "electronic_dielectric_constant": 4.24, "static_dielectric_constant": 10.4, "mean_born_charges_e": {"Al": 2.78, "N": -2.54, "O": -2.17, "Si": 3.34, "Zr": 4.49}}, "run_times": ["r²SCAN+rVV10 relaxation, perturbation theory with a field and Allen–Feldman sums in our DFT code (98 atoms): 408 s on 16 vCPUs (AMD EPYC)."]}